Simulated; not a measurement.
{"material": "In(101) on Ni₂Si(101) (Co₂Si structure)", "family": "metal films on silicides and a germanide", "design": {"metal": "In(101)", "substrate": "Ni2Si(101)"}, "interface": "In(101) on Ni₂Si(101) (Co₂Si structure)", "metal_structure": "body-centred tetragonal", "model": "A clean film on a clean face, at 0 K. It is strained to a common cell with at least six of its atoms to a layer, and never to a smaller one or a multiple of that, even where the two lattices match, so it usually meets the face at many different sites. The work of adhesion is the work to part them, or twice the metal's surface energy if that is less. The contact angle follows from it by the Young–Dupré equation.", "method": "r²SCAN+rVV10 with PAW at 450 eV, in the DFT code. The learned potential PET-MAD searched for the face's reconstruction and the film's placing, and DFT relaxed the lowest that it found, with the ceramic's lower half held and the film's outer layers rigid. There is no dipole correction. Each material's crystal and surface energy, and an insulator's band edges, were calculated once beforehand, and aren't among this design's timed runs.", "check_against_measurements": {"summary": "No measurement of wetting was found for these crystals, so the values are unchecked. On insulating oxides and halides, the same method's changes were 0.73 J/m² off, against 0.84 for predicting none.", "properties": {}}, "caution": "Some of these results are doubtful; see the notes after them.", "work_of_adhesion_J_per_m2": 1.03, "work_to_part_J_per_m2": 2.13, "work_to_part_before_sides_relax_J_per_m2": 2.41, "work_to_part_by_PET_MAD_J_per_m2": 1.71, "given_back_as_sides_relax_J_per_m2": {"film": 0.15, "ceramic": 0.14}, "contact_angle_degrees": 0, "metal_surface_energy_J_per_m2": 0.52, "ceramic_surface_energy_mean_of_both_faces_J_per_m2": 2.36, "first_layer_above_highest_ceramic_atom_angstrom": 1.93, "first_layer_to_nearest_ceramic_atom": {"In–Si": {"least_angstrom": 2.68, "mean_angstrom": 3.03, "film_atoms": 10, "film_atoms_near_the_least": 5, "near_means_within_angstrom": 0.35}, "In–Ni": {"least_angstrom": 2.55, "mean_angstrom": 2.69, "film_atoms": 10, "film_atoms_near_the_least": 9, "near_means_within_angstrom": 0.35}}, "in_the_top_angstrom_of_a_cell_of_the_bare_face": "2 Si and 3 Ni", "area_angstrom2": 94.7, "film_principal_strains": [0.0387, -0.0403], "angle_as_laid_between_film_shortest_in_plane_bond_and_face_shortest_repeat_degrees": 33.5, "k_mesh": [3, 3, 1], "crystals": ["Ni₂Si is indexed in Pnma, with a = 4.908 Å, b = 3.693 Å, c = 6.997 Å, as DFT relaxed it. It started from the Crystallography Open Database's entry 2310985, which PET-MAD relaxed first."], "structure_relaxed_by_PET_MAD": {"cell_angstrom": [[-8.547, 3.693, 0.0], [0.0, -11.08, 0.0], [0.0, 0.0, 32.408]], "elements": ["Si", "Si", "Si", "Ni", "Ni", "Ni", "Ni", "Ni", "Ni", "Ni", "Ni", "Ni", "Si", "Si", "Si", "Ni", "Ni", "Ni", "Ni", "Ni", "Ni", "Si", "Si", "Si", "Ni", "Ni", "Ni", "Ni", "Ni", "Ni", "Ni", "Ni", "Ni", "Si", "Si", "Si", "Si", "Si", "Si", "Ni", "Ni", "Ni", "Ni", "Ni", "Ni", "Ni", "Ni", "Ni", "Si", "Si", "Si", "Ni", "Ni", "Ni", "Ni", "Ni", "Ni", "Si", "Si", "Si", "Ni", "Ni", "Ni", "Ni", "Ni", "Ni", "Ni", "Ni", "Ni", "Si", "Si", "Si", "Si", "Si", "Si", "Ni", "Ni", "Ni", "Ni", "Ni", "Ni", "Ni", "Ni", "Ni", "Si", "Si", "Si", "Ni", "Ni", "Ni", "Ni", "Ni", "Ni", "Si", "Si", "Si", "Ni", "Ni", "Ni", "Ni", "Ni", "Ni", "Ni", "Ni", "Ni", "Si", "Si", "Si", "In", "In", "In", "In", "In", "In", "In", "In", "In", "In", "In", "In", "In", "In", "In", "In", "In", "In", "In", "In", "In", "In", "In", "In", "In", "In", "In", "In", "In", "In", "In", "In", "In", "In", "In", "In", "In", "In", "In", "In"], "positions_angstrom": [[-4.565, -6.465, 5.5], [-4.565, -2.772, 5.5], [-4.565, 0.921, 5.5], [-2.954, -4.619, 5.728], [-2.954, -0.926, 5.728], [-2.954, -8.312, 5.728], [-6.806, -6.465, 6.047], [-6.806, -2.772, 6.047], [-6.806, 0.922, 6.047], [-0.358, -4.619, 5.968], [-0.358, -0.926, 5.968], [-0.358, -8.312, 5.968], [-1.615, -6.465, 5.98], [-1.615, -2.772, 5.98], [-1.615, -10.159, 5.98], [-5.164, -4.618, 6.659], [-5.164, -0.925, 6.659], [-5.164, -8.312, 6.659], [-3.466, -6.464, 7.516], [-3.466, -2.771, 7.516], [-3.466, 0.922, 7.516], [-7.253, -4.617, 7.457], [-7.253, -0.924, 7.457], [-7.253, 2.769, 7.457], [-0.068, -10.157, 7.761], [-0.068, -6.464, 7.761], [-0.068, -2.771, 7.761], [-1.872, -4.617, 7.993], [-1.872, -0.924, 7.993], [-1.872, -8.31, 7.993], [-5.942, -6.464, 8.396], [-5.942, -2.771, 8.396], [-5.942, 0.923, 8.396], [-4.159, -4.617, 8.668], [-4.159, -0.924, 8.668], [-4.159, -8.31, 8.668], [-1.65, -6.463, 9.381], [-1.65, -2.77, 9.381], [-1.65, -10.157, 9.381], [-8.43, -4.617, 9.55], [-8.43, -0.924, 9.55], [-8.43, 2.77, 9.55], [-3.958, -6.463, 10.061], [-3.958, -2.77, 10.061], [-3.958, 0.923, 10.061], [-5.89, -4.617, 10.109], [-5.89, -0.924, 10.109], [-5.89, -8.31, 10.109], [-7.248, -6.463, 10.306], [-7.248, -2.77, 10.306], [-7.248, 0.923, 10.306], [-2.325, -4.616, 10.574], [-2.325, -0.923, 10.574], [-2.325, -8.31, 10.574], [-0.702, -6.458, 11.467], [-0.706, -2.771, 11.471], [-0.708, -10.162, 11.469], [-4.291, -4.61, 11.782], [-4.297, -0.925, 11.782], [-4.29, -8.315, 11.783], [-5.648, -6.465, 11.962], [-5.66, -2.763, 11.952], [-5.658, 0.917, 11.958], [-7.593, -4.619, 11.958], [-7.59, -0.92, 11.965], [-7.594, 2.768, 11.967], [-3.067, -6.463, 12.413], [-3.083, -2.764, 12.443], [-3.086, 0.913, 12.435], [-1.355, -4.612, 12.698], [-1.365, -0.932, 12.7], [-1.35, -8.308, 12.687], [-7.485, -6.457, 13.333], [-7.491, -2.766, 13.33], [-7.487, 0.915, 13.338], [-5.707, -4.597, 13.675], [-5.689, -0.928, 13.711], [-5.693, -8.327, 13.684], [-1.243, -6.465, 14.101], [-1.242, -2.771, 14.131], [-1.236, -10.162, 14.084], [-3.112, -4.601, 14.193], [-3.126, -0.927, 14.215], [-3.1, -8.324, 14.182], [-4.405, -6.463, 14.427], [-4.406, -2.753, 14.569], [-4.407, 0.911, 14.553], [-8.13, -4.611, 14.522], [-8.135, -0.926, 14.533], [-8.085, 2.768, 14.526], [-6.448, -6.455, 15.381], [-6.508, -2.754, 15.383], [-6.48, 0.905, 15.39], [-1.508, -4.614, 15.827], [-1.438, -0.923, 15.735], [-1.493, -8.315, 15.837], [-2.826, -6.472, 16.098], [-2.783, -2.727, 16.249], [-2.774, 0.91, 16.158], [-4.834, -4.586, 16.014], [-4.824, -0.936, 16.169], [-4.79, -8.322, 16.036], [-0.215, -6.454, 16.438], [-0.164, -2.787, 16.453], [-0.15, -10.15, 16.338], [-7.132, -4.62, 16.582], [-7.162, -0.922, 16.606], [-7.052, 2.78, 16.57], [-14.201, -7.953, 18.853], [-11.226, -8.146, 18.222], [-16.135, -5.625, 18.965], [-13.064, -10.725, 18.228], [-10.038, -10.992, 18.605], [-13.59, -13.783, 17.858], [-10.509, -13.966, 18.602], [-16.062, -10.404, 18.822], [-12.422, -5.395, 18.356], [-8.76, -17.154, 18.843], [-11.419, -8.12, 21.301], [-7.969, -8.059, 21.635], [-13.084, -5.094, 21.353], [-9.688, -10.882, 21.584], [-14.955, -7.538, 21.673], [-11.49, -13.485, 21.496], [-8.103, -13.894, 21.677], [-13.254, -10.66, 21.417], [-9.887, -16.43, 21.527], [-14.57, -13.305, 20.614], [-13.135, -6.856, 24.209], [-9.716, -7.226, 24.209], [-14.844, -3.902, 24.209], [-11.426, -9.811, 24.209], [-8.007, -10.18, 24.209], [-13.135, -12.396, 24.209], [-9.716, -12.766, 24.209], [-14.844, -9.442, 24.209], [-11.426, -15.351, 24.209], [-8.007, -15.72, 24.209], [-12.969, -8.811, 26.908], [-9.55, -9.18, 26.908], [-14.678, -5.856, 26.908], [-11.26, -11.765, 26.908], [-7.841, -12.135, 26.908], [-12.969, -14.351, 26.908], [-9.55, -14.72, 26.908], [-14.678, -11.396, 26.908], [-11.26, -6.226, 26.908], [-7.841, -17.674, 26.908]]}, "structure_relaxed_by_DFT": {"cell_angstrom": [[-8.547, 3.693, 0.0], [0.0, -11.08, 0.0], [0.0, 0.0, 32.408]], "elements": ["Si", "Si", "Si", "Ni", "Ni", "Ni", "Ni", "Ni", "Ni", "Ni", "Ni", "Ni", "Si", "Si", "Si", "Ni", "Ni", "Ni", "Ni", "Ni", "Ni", "Si", "Si", "Si", "Ni", "Ni", "Ni", "Ni", "Ni", "Ni", "Ni", "Ni", "Ni", "Si", "Si", "Si", "Si", "Si", "Si", "Ni", "Ni", "Ni", "Ni", "Ni", "Ni", "Ni", "Ni", "Ni", "Si", "Si", "Si", "Ni", "Ni", "Ni", "Ni", "Ni", "Ni", "Si", "Si", "Si", "Ni", "Ni", "Ni", "Ni", "Ni", "Ni", "Ni", "Ni", "Ni", "Si", "Si", "Si", "Si", "Si", "Si", "Ni", "Ni", "Ni", "Ni", "Ni", "Ni", "Ni", "Ni", "Ni", "Si", "Si", "Si", "Ni", "Ni", "Ni", "Ni", "Ni", "Ni", "Si", "Si", "Si", "Ni", "Ni", "Ni", "Ni", "Ni", "Ni", "Ni", "Ni", "Ni", "Si", "Si", "Si", "In", "In", "In", "In", "In", "In", "In", "In", "In", "In", "In", "In", "In", "In", "In", "In", "In", "In", "In", "In", "In", "In", "In", "In", "In", "In", "In", "In", "In", "In", "In", "In", "In", "In", "In", "In", "In", "In", "In", "In"], "positions_angstrom": [[-4.565, -6.465, 5.5], [-4.565, -2.772, 5.5], [-4.565, 0.921, 5.5], [-2.954, -4.619, 5.728], [-2.954, -0.926, 5.728], [-2.954, -8.312, 5.728], [-6.806, -6.465, 6.047], [-6.806, -2.772, 6.047], [-6.806, 0.922, 6.047], [-0.358, -4.619, 5.968], [-0.358, -0.926, 5.968], [-0.358, -8.312, 5.968], [-1.615, -6.465, 5.98], [-1.615, -2.772, 5.98], [-1.615, -10.159, 5.98], [-5.164, -4.618, 6.659], [-5.164, -0.925, 6.659], [-5.164, -8.312, 6.659], [-3.466, -6.464, 7.516], [-3.466, -2.771, 7.516], [-3.466, 0.922, 7.516], [-7.253, -4.617, 7.457], [-7.253, -0.924, 7.457], [-7.253, 2.769, 7.457], [-0.068, -10.157, 7.761], [-0.068, -6.464, 7.761], [-0.068, -2.771, 7.761], [-1.872, -4.617, 7.993], [-1.872, -0.924, 7.993], [-1.872, -8.31, 7.993], [-5.942, -6.464, 8.396], [-5.942, -2.771, 8.396], [-5.942, 0.923, 8.396], [-4.159, -4.617, 8.668], [-4.159, -0.924, 8.668], [-4.159, -8.31, 8.668], [-1.65, -6.463, 9.381], [-1.65, -2.77, 9.381], [-1.65, -10.157, 9.381], [-8.43, -4.617, 9.55], [-8.43, -0.924, 9.55], [-8.43, 2.77, 9.55], [-3.958, -6.463, 10.061], [-3.958, -2.77, 10.061], [-3.958, 0.923, 10.061], [-5.89, -4.617, 10.109], [-5.89, -0.924, 10.109], [-5.89, -8.31, 10.109], [-7.248, -6.463, 10.306], [-7.248, -2.77, 10.306], [-7.248, 0.923, 10.306], [-2.325, -4.616, 10.574], [-2.325, -0.923, 10.574], [-2.325, -8.31, 10.574], [-0.707, -6.461, 11.457], [-0.712, -2.771, 11.46], [-0.711, -10.16, 11.454], [-4.296, -4.613, 11.735], [-4.302, -0.92, 11.738], [-4.299, -8.314, 11.731], [-5.654, -6.464, 11.94], [-5.661, -2.764, 11.936], [-5.664, 0.92, 11.938], [-7.61, -4.619, 11.968], [-7.607, -0.922, 11.973], [-7.611, 2.77, 11.976], [-3.102, -6.466, 12.44], [-3.118, -2.763, 12.455], [-3.116, 0.924, 12.454], [-1.372, -4.615, 12.665], [-1.381, -0.928, 12.659], [-1.366, -8.311, 12.66], [-7.423, -6.461, 13.354], [-7.435, -2.769, 13.343], [-7.432, 0.918, 13.351], [-5.665, -4.606, 13.639], [-5.65, -0.924, 13.67], [-5.644, -8.323, 13.65], [-1.19, -6.464, 14.057], [-1.19, -2.765, 14.062], [-1.179, -10.168, 14.034], [-3.088, -4.604, 14.175], [-3.095, -0.924, 14.188], [-3.064, -8.322, 14.184], [-4.391, -6.466, 14.458], [-4.393, -2.753, 14.544], [-4.388, 0.913, 14.546], [-8.099, -4.614, 14.503], [-8.102, -0.927, 14.508], [-8.054, 2.766, 14.519], [-6.429, -6.457, 15.392], [-6.476, -2.76, 15.379], [-6.452, 0.906, 15.38], [-1.481, -4.619, 15.769], [-1.42, -0.932, 15.703], [-1.459, -8.316, 15.818], [-2.787, -6.473, 16.071], [-2.77, -2.747, 16.182], [-2.747, 0.908, 16.116], [-4.82, -4.591, 15.99], [-4.785, -0.932, 16.121], [-4.784, -8.314, 16.017], [-0.193, -6.45, 16.421], [-0.164, -2.794, 16.389], [-0.141, -10.156, 16.315], [-7.115, -4.616, 16.575], [-7.119, -0.919, 16.585], [-7.037, 2.767, 16.579], [-14.194, -7.904, 18.852], [-11.2, -8.183, 18.179], [-16.212, -5.63, 18.98], [-13.092, -10.652, 18.166], [-10.054, -11.063, 18.531], [-13.455, -13.765, 17.844], [-10.457, -14.04, 18.599], [-16.037, -10.372, 18.833], [-12.435, -5.444, 18.321], [-8.74, -17.138, 18.831], [-11.441, -8.098, 21.227], [-7.928, -7.952, 21.625], [-13.128, -5.071, 21.335], [-9.663, -10.784, 21.522], [-14.97, -7.559, 21.683], [-11.456, -13.44, 21.487], [-8.142, -13.91, 21.684], [-13.257, -10.622, 21.393], [-9.962, -16.428, 21.491], [-14.506, -13.272, 20.535], [-13.112, -6.874, 24.237], [-9.694, -7.244, 24.237], [-14.822, -3.92, 24.237], [-11.403, -9.829, 24.237], [-7.984, -10.198, 24.237], [-13.112, -12.414, 24.237], [-9.694, -12.784, 24.237], [-14.822, -9.46, 24.237], [-11.403, -15.369, 24.237], [-7.984, -15.738, 24.237], [-12.946, -8.829, 26.936], [-9.528, -9.198, 26.936], [-14.656, -5.874, 26.936], [-11.237, -11.783, 26.936], [-7.818, -12.153, 26.936], [-12.946, -14.368, 26.936], [-9.528, -14.738, 26.936], [-14.656, -11.414, 26.936], [-11.237, -6.243, 26.936], [-7.818, -17.692, 26.936]]}, "work_of_adhesion_is_capped": "The calculated work to part is larger than the metal's own work of cohesion, so the work of adhesion is the latter. The work to part is the interface's, and a margin of under about 0.1 J/m² doesn't settle which would break first.", "notes_on_the_results": {"warnings": ["The first layer's atoms have moved sideways against one another by 0.5 Å in rms, so that layer has turned or rearranged under the rest of the film, and the results are for that structure. In PET-MAD this placing takes 1.71 J/m² to part, against a median of 1.70 for all 16."]}, "run_times": ["search of a film's placings with PET-MAD (148 atoms): 181 s on 16 vCPUs (AMD EPYC).", "r²SCAN+rVV10 relaxation of a slab, 5 runs (40 to 148 atoms): 39 to 473 s each on 16 vCPUs (AMD EPYC, Intel Xeon)."]}